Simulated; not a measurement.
{"formula": "Cs2SeCl4", "space_group": "I4/mmm", "property": "refractive index and optical absorption", "method": {"name": "r²SCAN+rVV10 by independent particles, moved to HSE06's gap, without excitons, local fields, phonons or spin–orbit coupling", "program": "dft", "known_error": "In our tests on 54 crystals with direct gaps over 1.2 eV, it missed the refractive index measured below the gap by 3% on average, while Abbe numbers were about a quarter too high, and absorption near the edge was often only half the measured."}, "notes": ["Local fields, which are strong in a molecule or a molecular ion, would lower the index most along its bonds, and can halve the birefringence.", "The onsets share the error of HSE06's gap. In our tests on 150 semiconductors to which it gave 1 to 4 eV, HSE06 missed the measured gap by 0.3 eV on average, and was up to about 1 eV too narrow in ionic ones.", "Coordinates of k are in the reciprocal axes of the conventional cell.", "The remaining notes are on the crystal's structure and ground state.", "The gap of a halide in r²SCAN+rVV10 is typically 25 to 35% too narrow, by our tests."], "values": {"refractive_index_at_long_wavelengths": 1.81, "electronic_permittivity": 3.27, "refractive_index_at_589_nm": 1.87, "refractive_index_at_589_nm_by_polarisation": {"across c": 1.98, "along c": 1.6}, "birefringence_at_long_wavelengths": 0.327, "birefringence_at_589_nm": 0.383, "abbe_number": 19, "onset_of_direct_absorption_at_1_per_μm_eV": 4.74, "onset_above_band_gap_eV": 1.3, "onset_of_direct_absorption_at_10_per_μm_eV": 4.77, "direct_absorption_at_589_nm_per_μm": 0, "efficiency_of_an_ideal_solar_cell_0.5_μm_thick_by_direct_absorption_percent": 0.4}, "structure": {"cell": {"a": 7.38, "c": 9.34}, "sites": [["Cs", "4d", 0, 0.5, 0.25], ["Se", "2a", 0, 0, 0], ["Cl", "8h", 0.2362, 0.2362, 0]], "relaxed_in": "r²SCAN+rVV10", "starting_structure": "a calculated one from the Alexandria database"}, "ground_state": {"method": "r²SCAN+rVV10", "program": "dft", "energy_above_hull_meV_per_atom": 58, "magnetic_order": "none"}, "notes_on_the_results": {"notes": ["Every transition is moved up by 0.91 eV, which makes the least direct gap 3.48 eV, as in HSE06. The band gap in HSE06 is 3.44 eV, and without phonons nothing is absorbed between the two.", "The transition across r²SCAN+rVV10's least direct gap, at a point near k = (0.53, 0, 0), is weak: its Kane energy 2|p|²/m is 0.02 eV, as a mean over polarisations (0.00 across c and 0.06 along c). The first transition at that point whose mean Kane energy is 1 eV or more lies 1.31 eV higher.", "Direct absorption that is under 1 per μm, but can still matter in a thick piece, begins at the least direct gap of 3.48 eV.", "Some polarisation reaches 1 per μm at 3.51 eV, and each has done so by 4.75 eV. But they don't all reach it at once until 5.61 eV. By axis, it is first reached at 4.74 eV across c and 3.51 eV along c.", "Up to 10 eV, the mean ε₂, smoothed by 0.1 eV, has peaks of 7.0 at 5.1 eV, 5.7 at 5.9 eV and 0.57 at 7.2 eV."]}, "run_times": {"this_property": ["HSE06 single point with band energies (7 atoms, 45 k-points, bands at 6 k-points): 21 s on 16 vCPUs (Intel Xeon).", "r²SCAN+rVV10 single point with independent-particle optics (7 atoms, 75 k-points, 75 bands, k·p interpolation between the k-points): 29 s on 4 vCPUs (Intel Xeon).", "r²SCAN+rVV10 single point with independent-particle optics (7 atoms, 75 k-points, 1 k-point for the optics, 18 empty bands): 20 s on 4 vCPUs (Intel Xeon).", "Together these used 8.9 vCPU-minutes."]}}